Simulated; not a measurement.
{"formula": "C13H13ClCuN2O2", "space_group": "P-1", "property": "refractive index and optical absorption", "method": {"name": "r²SCAN+rVV10 by independent particles, moved to HSE06's gap, without excitons, local fields, phonons or spin–orbit coupling", "program": "dft", "known_error": "We have no test on magnets, and in our tests on 54 other crystals with direct gaps over 1.2 eV, it missed the refractive index measured below the gap by 3% on average."}, "notes": ["In a magnet one shift for all transitions is crude, and those within an ion's own shell, which colour many such crystals, are missing. Local fields, which are strong in a molecule or a molecular ion, would lower the index most along its bonds, and can halve the birefringence, though they hardly changed a carbonate's.", "The onsets share the error of HSE06's gap. In our tests on nine magnetic oxides of copper, HSE06's gap was always wider than the measured one, by 1.4 eV on average.", "The remaining notes are on the crystal's structure and ground state.", "r²SCAN binds monovalent Cu in oxides too weakly against divalent Cu and the metal, by about 0.1 eV for each Cu atom in our test against measurement. So it makes Cu₂O unstable against CuO and Cu, though the real one is stable. r²SCAN binds monovalent Cu in halides too weakly against divalent Cu and the metal, by 0.3 to 0.5 eV for each Cu atom in our tests against measurement. So it makes the real CuCl, CuBr and CuI unstable, and halides with less Cu too stable.", "Without a U, the gap in r²SCAN+rVV10 of a compound with moments on an open d shell can be several times too narrow.", "r²SCAN+rVV10 can choose the wrong magnetic order, or give one to a crystal that really has none."], "caution": "The crystal's structure or ground state is in some doubt; see the notes after the results.", "structure": {"cell": {"a": 6.734, "b": 9.023, "c": 10.279, "alpha": 99.89, "beta": 98.43, "gamma": 92.45}, "sites": [["N", "2i", 0.1505, 0.346, 0.239], ["N", "2i", 0.2233, 0.4245, 0.0211], ["H", "2i", 0.0554, 0.1457, 0.47], ["H", "2i", 0.0981, 0.4085, 0.4318], ["H", "2i", 0.095, 0.9313, 0.2846], ["H", "2i", 0.1653, -0.0063, 0.0684], ["H", "2i", 0.2273, 0.1989, 0.9278], ["H", "2i", 0.262, -0.0152, 0.6107], ["H", "2i", 0.2872, 0.3233, 0.7631], ["H", "2i", 0.354, 0.8798, 0.9193], ["H", "2i", 0.3763, 0.4962, 0.6123], ["H", "2i", 0.4027, 0.1554, 0.6058], ["H", "2i", 0.4043, 0.7714, 0.6921], ["H", "2i", 0.4533, 0.8499, 0.1761], ["H", "2i", 0.5255, 0.9873, 0.6143], ["Cu", "2i", 0.2058, 0.5491, 0.1919], ["C", "2i", 0.088, 0.1652, 0.3741], ["C", "2i", 0.111, 0.3134, 0.3541], ["C", "2i", 0.1072, 0.0479, 0.2711], ["C", "2i", 0.1468, 0.0821, 0.1503], ["C", "2i", 0.1658, 0.2322, 0.1366], ["C", "2i", 0.2072, 0.2805, 0.0154], ["C", "2i", 0.2671, 0.5054, 0.9251], ["C", "2i", 0.285, 0.6636, 0.9733], ["C", "2i", 0.3004, 0.4445, 0.796], ["C", "2i", 0.3364, 0.7586, 0.8865], ["C", "2i", 0.3501, 0.5408, 0.7126], ["C", "2i", 0.3659, 0.697, 0.7583], ["C", "2i", 0.4033, 0.0523, 0.6486], ["O", "2i", 0.2551, 0.7153, 0.0964], ["O", "2i", 0.4241, 0.0837, 0.7901], ["Cl", "2i", 0.2011, 0.6898, 0.3882]], "relaxed_in": "r²SCAN+rVV10", "starting_structure": "a measured one from the Crystallography Open Database"}, "values": {"refractive_index_at_long_wavelengths": 1.96, "electronic_permittivity": 3.84, "refractive_index_at_589_nm": 2.17, "refractive_index_at_589_nm_by_polarisation": {"at 21° from a": 1.67, "at 47° from c": 2.04, "at 38° from b": 2.68}, "birefringence_at_long_wavelengths": 0.655, "birefringence_at_589_nm": 1.01, "abbe_number": null, "onset_of_direct_absorption_at_1_per_μm_eV": 2.41, "onset_above_band_gap_eV": 0.06, "onset_of_direct_absorption_at_10_per_μm_eV": 2.67, "direct_absorption_at_589_nm_per_μm": 0, "efficiency_of_an_ideal_solar_cell_0.5_μm_thick_by_direct_absorption_percent": 10.9}, "ground_state": {"method": "r²SCAN+rVV10", "program": "dft", "energy_above_hull_meV_per_atom": 229, "magnetic_order": "antiferromagnetic", "kind_of_order_is_decided_in_this_method": false}, "notes_on_the_results": {"notes": ["Every transition is moved up by 0.89 eV, which makes the least direct gap 2.37 eV, as in HSE06. That is also its band gap, to within 0.02 eV.", "The transition across r²SCAN+rVV10's least direct gap, at Γ, is forbidden or nearly so: its Kane energy 2|p|²/m is under 0.01 eV. The first transition at that point whose mean Kane energy is 1 eV or more lies 1.32 eV higher.", "Some polarisation reaches 1 per μm at 2.39 eV, and at 2.80 eV all of them do, a spread of 0.42 eV. The first polarisation lies at 42° from b and the last at 39° from c, 89° apart. In between, the strongest absorption falls back to 0.18 per μm, at 2.50 eV.", "Up to 9 eV, the mean ε₂, smoothed by 0.1 eV, has 7 peaks, of which the lowest in energy and the most prominent are 5.4 at 2.8 eV, 3.5 at 3.7 eV, 2.5 at 5.0 eV and 2.8 at 5.7 eV.", "The mean index rises by 0.4930 from 656 to 486 nm, for an Abbe number of 2.4, which doesn't count, since the crystal absorbs at or near those wavelengths.", "Sunlight (AM1.5G) offers 8.2 mA/cm² above the band gap of 2.35 eV, of which a film 500 nm thick on a mirror, with no reflection at its front, absorbs 5.8. With only the radiative loss of a perfect absorber with that gap, a film's efficiency would be 10.9%.", "The remaining notes are on the crystal's structure and ground state.", "Its volume ends 7% smaller than in the measured structure from which it began. The calculation leaves out thermal and zero-point expansion.", "The magnetic order is undecided, since the lowest states are too close to rank with confidence."]}, "run_times": {"this_property": ["HSE06 single point with band energies (64 atoms, 12 k-points, bands at 8 k-points, spin-polarised): 96 s on 32 vCPUs (Intel Xeon).", "r²SCAN+rVV10 single point with independent-particle optics (64 atoms, 72 k-points, 36-point k-mesh for the optics, 263 bands, k·p interpolation between the k-points, spin-polarised): 3.4 min on 16 vCPUs (AMD EPYC).", "r²SCAN+rVV10 single point with independent-particle optics (64 atoms, 72 k-points, 1 k-point for the optics, 76 empty bands, spin-polarised): 3.8 min on 16 vCPUs (AMD EPYC).", "Together these used 2.8 vCPU-hours."]}}